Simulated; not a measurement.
{"formula": "Sr2RhPdAl4", "space_group": "Amm2", "property": "orbital make-up of the electronic states", "method": {"name": "r²SCAN, with Löwdin's projections of the states", "program": "our DFT code", "known_error": "In our tests on 61 crystals, our DFT code and VASP agreed within 0.05 eV on a centre and 1 point on a share nine times in ten, but another choice of orbitals often changes a share by 10 to 60% of itself, and typically moves a centre by 0.1 eV, or by 0.3 for an early metal's d and 0.7 for a metal's p."}, "notes": ["Our DFT code projects the states on free atoms' orbitals, made orthogonal by Löwdin's method, and our own script averages over energy, so counts and shares are approximate.", "A shell's centre is the mean energy of the middle 80% of its filled states, over all its element's atoms, and its marks are the means around their 10% and 90% points. Its count includes its share of the bonds, so a formally empty shell has one too.", "Energies are from the Fermi level, and states are counted down to −12 eV, or −17 for Al 3p. A shell may have gaps between its marks, so its centre is a mean and needn't be a level. Weight in a distant band can pull a mark far out, and the centre too.", "Densities of states are of both spins, and are converged to about 5%, except beside narrow peaks and in dips. Those at the Fermi level are averaged over about 0.1 eV, so beside a steep edge they take in its tail.", "The rest of the states lies in shells that aren't named, such as most elements' outer s, or in no orbital, as between the atoms. Most metals' empty p shells aren't projected on, so their neighbours' counts and shares take in part of that weight.", "The empty d shell of Sr is projected on for the shares, and not for the counts.", "The d shell of Sr is wide enough to take in part of the neighbours' states, so its weight at the Fermi level can be too high."], "structure": {"cell": {"a": 7.378, "b": 4.243, "c": 11.401}, "sites": [["Sr", "2a", 0, 0, 0], ["Sr", "2b", 0.5, 0, 0.0931], ["Rh", "2a", 0, 0, 0.2647], ["Pd", "2b", 0.5, 0, 0.8259], ["Al", "4c", 0.1838, 0, 0.7305], ["Al", "4c", 0.308, 0, 0.3618]], "relaxed_in": "r²SCAN", "starting_structure": "a calculated one from the Open Quantum Materials Database"}, "values": {"filled_shells": {"Rh 4d": {"electrons_per_atom": 8.6, "centre_eV": -2.63, "lower_mark_eV": -4.2, "upper_mark_eV": -1.2}, "Pd 4d": {"electrons_per_atom": 9.4, "centre_eV": -3.83, "lower_mark_eV": -5.1, "upper_mark_eV": -2.6}, "Al 3p": {"electrons_per_atom": 2.4, "centre_eV": -2.59, "lower_mark_eV": -6.1, "upper_mark_eV": -0.4}}, "states_at_the_fermi_level_per_eV_per_atom": 0.44, "mean_states_per_eV_per_atom_in_ranges_from_the_fermi_level": {"−1.5 to 0 eV": 0.53, "−0.3 to 0 eV": 0.45, "0 to 0.3 eV": 0.45, "0 to 1.5 eV": 0.37}, "shares_at_the_fermi_level_percent": {"Al 3p": 47, "Sr 4d": 24, "Rh 4d": 12, "Pd 4d": 4, "the rest": 12}, "states_at_the_fermi_level_per_eV_per_atom_of_its_element": {"Sr 4d": 0.43, "Rh 4d": 0.42, "Pd 4d": 0.14, "Al 3p": 0.42}}, "ground_state": {"method": "r²SCAN", "program": "our DFT code", "energy_above_hull_meV_per_atom": 13, "magnetic_order": "none"}, "notes_on_the_results": {"notes": ["Within 1.5 eV of the Fermi level the density of states, per eV and atom and averaged over about 0.1 eV, is highest (0.68) at −0.70 eV. Within 1.5 eV of the Fermi level it is lowest (0.25) at the upper end of that range."]}, "run_times": {"this_property": ["Our DFT code, r²SCAN single point with density of states, 2 runs (8 atoms, 405 k-points, 2,601-point k-mesh for the density of states): 28 to 38 s each on 16 vCPUs (AMD EPYC).", "Of these, the runs added for the analysis of the shells (methods run: r²SCAN) used 7.5 vCPU-minutes.", "Of these, the runs added for the analysis of the Fermi level (methods run: r²SCAN) used 10 vCPU-minutes.", "A calculation may also rest on runs that weren't added for it."]}}